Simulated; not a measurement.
{"formula": "V6CoGa", "space_group": "Pm-3", "property": "plasma frequency and Fermi velocity", "method": {"name": "r²SCAN", "program": "The DFT code and BoltzTraP2 26.3.1", "known_error": "In our tests on 28 metals, its plasma frequencies missed the measured ones by 13% in the median and were mostly too high, most of all in the magnets Fe and FeSn, at 1.7 and 2.6 times the measured."}, "notes": ["BoltzTraP2 interpolated the bands from 295 irreducible k-points. The sums over the Fermi surface are at 300 K, without spin–orbit coupling. The plasma frequency is Drude's, unscreened. All electrons are taken to have one mean free path λ, which isn't calculated. Correlations that make electrons heavier are left out.", "The remaining notes are on the crystal's structure and ground state.", "r²SCAN puts the magnetic metals Cr, Fe and Co too low in energy beside many of their compounds, so one that has been made can seem unstable, most of all where that element is among its competing phases."], "structure": {"cell": {"a": 4.681}, "sites": [["V", "6f", 0.2428, 0, 0.5], ["Co", "1a", 0, 0, 0], ["Ga", "1b", 0.5, 0.5, 0.5]], "relaxed_in": "r²SCAN", "starting_structure": "a calculated one from the Open Quantum Materials Database"}, "values": {"plasma_frequency_eV": 3.07, "rms_fermi_velocity_1e5_m_per_s": 1.94, "resistivity_times_mean_free_path_1e-16_ohm_m2": 11.4}, "ground_state": {"method": "r²SCAN", "program": "dft", "energy_above_hull_meV_per_atom": 37, "magnetic_order": "none"}, "notes_on_the_results": {"notes": ["On their own k-mesh, these sums have 1.23 states per eV and atom at the Fermi level."]}, "run_times": {"this_property": ["r²SCAN single point with band energies, 2 runs (8 atoms, 432 k-points): 10 s (bands at 48 k-points) and 14 s (bands at 121 k-points) on 4 vCPUs (AMD EPYC).", "r²SCAN single point with band energies, 3 runs (8 atoms, 432 k-points): from 9 s (bands at 295 k-points) to 13 s (bands at 320 k-points) on 16 vCPUs (AMD EPYC), summing to 33 s.", "BoltzTraP2, band interpolation and Boltzmann transport, 3 runs (8 atoms, 6 bands): from 5 s (48 irreducible k-points) to 6 s (295 irreducible k-points) on 4 vCPUs (AMD EPYC), summing to 16 s.", "Together these used 11 vCPU-minutes."]}}